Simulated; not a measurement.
{"series": "MoOI4*, on the clean faces of conductors", "what_changes": "the face", "about": "These values are gathered from the members' own records, and the series may have further members that aren't given here. A pair of members is compared in the methods that have both. The methods disagree on it if two put it in opposite orders, each by more than any stated margin, and it's otherwise too close to tell if one is within that margin. Signs are counted likewise. A percentage is null where the mean size is within the margin. Agreement between methods doesn't show that they're right.", "quantities": [{"quantity": "the energy of MoOI4(g) → MoOI4*, in eV", "methods_and_checks": ["Plane-wave PAW DFT. rev-vdW-DF2 made the structures and vibrations, from starts that learned potentials proposed, and r²SCAN+rVV10, optB88-vdW and RPBE are single points on those structures. optB88-vdW is close kin to rev-vdW-DF2, so their agreement shows little, and RPBE has no dispersion, so it binds large fragments too weakly. A star marks what is adsorbed. Each fragment is alone in its cell on a clean face, where a film that grows is crowded and rough. Energies are electronic, with no zero-point energy unless they say so. Against 9 binding energies of H, O and small molecules on Ru, Rh and Ir, derived from measurements, the mean absolute error was 0.33 eV (29% of the mean size) in rev-vdW-DF2, 0.49 (43%) in r²SCAN+rVV10, 0.33 (29%) in optB88-vdW and 0.29 (25%) in RPBE. In rev-vdW-DF2, all of them were too strong. RPBE's error is mostly that of NH₃ and two alkanes, which it binds too weakly or not at all. In rev-vdW-DF2, 7 differences between them of over 0.2 eV (0.61 on average) were 25% off, and 100% had the right sign. So rev-vdW-DF2 missed our pass mark (0.2 eV and 25%, with differences under 50% off and 85% right in sign). Trends between faces are barely tested. No measured case had a halogen, a precursor or a large ligand, or was on Mo or a compound. In all 26 whole reactions that were checked against tabulated enthalpies (of metal halides, carbonyls and RuO₄), all four methods put the way from the gaseous precursor to the film too far uphill, by a mean 1.6 to 1.9 eV a molecule (47% to 57% of the mean size). Their spread doesn't show this error, and how it's shared among the steps is unknown."], "members": [{"member": "Mo(321)", "note": "In DFT 1 of its 3 starts didn't stay whole, and the lowest of those became MoOI* + 3 I*, so this minimum may be a high and short-lived one, whose energy is no guide to how strongly the face binds it.", "rev-vdW-DF2": -8.48, "r²SCAN+rVV10": -9.31, "optB88-vdW": -8.22, "RPBE": -5.84}, {"member": "Mo₃Si(110)", "rev-vdW-DF2": -4.28, "r²SCAN+rVV10": -4.62, "optB88-vdW": -4.24, "RPBE": -2.2}, {"member": "Mo₅Si₃(110)", "note": "In DFT 1 of its 5 starts didn't stay whole, and the lowest of those became MoOI3* + I*, so this minimum may be a high and short-lived one, whose energy is no guide to how strongly the face binds it.", "rev-vdW-DF2": -4.58, "r²SCAN+rVV10": -4.91, "optB88-vdW": -4.41, "RPBE": -2.35}, {"member": "hexagonal MoSi₂(10-11)", "rev-vdW-DF2": -3.99, "r²SCAN+rVV10": -4.39, "optB88-vdW": -3.82, "RPBE": -1.82}, {"member": "tetragonal MoSi₂(110)", "rev-vdW-DF2": -6.52, "r²SCAN+rVV10": -6.81, "optB88-vdW": -6.41, "RPBE": -4.09}, {"member": "tetragonal MoSi₂(112)", "note": "It moves distant atoms of the slab by up to 0.46 Å, so its energy may include a change of the face itself. In DFT 1 of its 5 starts didn't stay whole, and the lowest of those became MoOI2* + 2 I*, so this minimum may be a high and short-lived one, whose energy is no guide to how strongly the face binds it.", "rev-vdW-DF2": -4.1, "r²SCAN+rVV10": -4.7, "optB88-vdW": -4.14, "RPBE": -2.41}], "agreement": {"margin": 0.05, "all methods but RPBE": {"on_each_member's_sign": {"agree": 6, "disagree": 0}, "on_each_pair's_order": {"agree": 14, "disagree": 1}}, "all methods": {"on_each_member's_sign": {"agree": 6, "disagree": 0}, "on_each_pair's_order": {"agree": 13, "disagree": 2}}, "r²SCAN+rVV10 against rev-vdW-DF2": {"on_each_member's_sign": {"agree": 6, "disagree": 0}, "on_each_pair's_order": {"agree": 14, "disagree": 1}, "mean_difference": -0.465, "mean_absolute_difference_as_percent_of_the_mean_size": 8.7, "mean_absolute_difference_in_changes_between_members_as_percent_of_their_mean_size": 11.9}, "optB88-vdW against rev-vdW-DF2": {"on_each_member's_sign": {"agree": 6, "disagree": 0}, "on_each_pair's_order": {"agree": 15, "disagree": 0}, "mean_difference": 0.118, "mean_absolute_difference_as_percent_of_the_mean_size": 2.5, "mean_absolute_difference_in_changes_between_members_as_percent_of_their_mean_size": 6.5}, "RPBE against rev-vdW-DF2": {"on_each_member's_sign": {"agree": 6, "disagree": 0}, "on_each_pair's_order": {"agree": 13, "disagree": 2}, "mean_difference": 2.21, "mean_absolute_difference_as_percent_of_the_mean_size": 41.4, "mean_absolute_difference_in_changes_between_members_as_percent_of_their_mean_size": 19.5}}}]}